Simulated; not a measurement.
{"formula": "Cs2AgI3", "space_group": "Pnma", "property": "band gap", "method": {"name": "HSE06, without phonons or spin–orbit coupling, but for the values that name the coupling", "program": "dft", "known_error": "In our tests on 80 compounds of Cu or Ag, HSE06 missed the measured gap by 0.35 eV on average, and was usually too narrow."}, "notes": ["The change that spin–orbit coupling makes to the gap is from HSE06 made self-consistent with it.", "HSE06's band edges weren't searched for again with the coupling, so its gap with that may really be narrower."], "caution": "The crystal's structure or ground state is in some doubt; see the notes after the results.", "structure": {"cell": {"a": 14.504, "b": 4.909, "c": 15.224}, "sites": [["Cs", "4c", 0.0151, 0.25, 0.1773], ["Cs", "4c", 0.1783, 0.25, 0.5185], ["Ag", "4c", 0.2565, 0.25, 0.8082], ["I", "4c", 0.1314, 0.25, 0.9517], ["I", "4c", 0.2771, 0.25, 0.2132], ["I", "4c", 0.4435, 0.25, 0.8645]], "relaxed_in": "r²SCAN+rVV10", "starting_structure": "a measured one from the Crystallography Open Database"}, "values": {"band_gap_eV": 3.83, "gap_type": "direct", "valence_top_at": "Γ", "conduction_bottom_at": "Γ", "least_direct_gap_eV": 3.83, "band_gap_with_spin_orbit_eV": 3.56, "least_direct_gap_with_spin_orbit_eV": 3.56}, "ground_state": {"method": "r²SCAN+rVV10", "program": "dft", "energy_above_hull_meV_per_atom": 0, "band_gap_eV": 3.17, "band_gap_with_spin_orbit_eV": 2.95, "magnetic_order": "none"}, "notes_on_the_results": {"notes": ["The remaining notes are on the crystal's structure and ground state.", "The ground state's band edges weren't searched for again with spin–orbit coupling, so its gap with that may be too wide."]}, "run_times": {"this_property": ["HSE06 single point with band energies (24 atoms, 6 k-points, bands at 6 k-points): 46 s on 32 vCPUs (AMD EPYC).", "HSE06 single point (24 atoms, 4 k-points): 21 s on 32 vCPUs (AMD EPYC).", "HSE06+SOC single point (24 atoms, 4 k-points): 94 s on 32 vCPUs (AMD EPYC).", "Together these used 86 vCPU-minutes."]}}